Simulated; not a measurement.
{"formula": "Ba3Sn2Sb4", "space_group": "C2/m", "property": "Mössbauer parameters", "of": {"nucleus": "119Sn"}, "method": {"name": "r²SCAN+rVV10", "program": "dft", "known_error": "In our tests its isomer shifts missed 27 measured ones by 0.12 mm/s on average, and its splittings were typically a quarter off, and too large for tin(II)."}, "notes": ["The parameters are for atoms at rest. Velocities are for the γ ray of 23.87 keV. The splitting has the sign of eQVzz, for the excited level's tabulated quadrupole moment Q of −132 mb (Stone, IAEA, INDC(NDS)-0833, 2021).", "The isomer shift is against CaSnO₃ or SnO₂, from the density at the nucleus by a straight line that is fitted to the measured shifts of 27 sites. How well it ranks similar crystals hasn't been tested.", "Spin–orbit coupling is left out, which can move the gradients at and beside Sn and Sb. In our tests it moved some heavy elements' by next to nothing, and Bi's in Bi₂Se₃ by over half."], "caution": "The crystal's structure or ground state is in some doubt; see the notes after the results.", "structure": {"cell": {"a": 16.934, "b": 4.951, "c": 8.103, "beta": 103.8}, "sites": [["Ba", "2a", 0, 0, 0], ["Ba", "4i", 0.1329, 0, 0.5608], ["Sn", "4i", 0.3389, 0, 0.9934], ["Sb", "4i", 0.2239, 0, 0.2102], ["Sb", "4i", 0.4955, 0, 0.3175]], "relaxed_in": "r²SCAN+rVV10", "starting_structure": "a calculated one from the Alexandria database"}, "values": {"sites": {"Sn": {"isomer_shift_mm_per_s": 2.87, "quadrupole_splitting_mm_per_s": 0.69, "Vzz_1e21_V_per_m2": -8.22, "asymmetry": 0.25, "Vzz_axis": "along a"}}}, "ground_state": {"method": "r²SCAN+rVV10", "program": "dft", "energy_above_hull_meV_per_atom": 41, "magnetic_order": "none"}, "notes_on_the_results": {"notes": ["By Löwdin's projections, Sn's valence shell holds 1.65 s and 2.26 p electrons, of which the p orbital along the axis of Vzz holds 0.81 electrons, and the two across it 0.72 each on average. These counts move charge from anions to cations, so they compare only between sites with like neighbours, and to about 0.03 electron. In our tests an imbalance of under 0.2 electron followed the gradient poorly. In a few test crystals an s electron was worth about +3.6 mm/s of shift, and a p electron −0.4.", "The remaining notes are on the crystal's structure and ground state.", "Another structure of this formula, one built by analogy with a form of Ba₃Si₂As₄, in space group C2/c, lies 36 meV per atom below the crystal."]}, "run_times": {"this_property": ["r²SCAN+rVV10 single point with electric field gradients, 2 runs (9 atoms): 21 s (640 k-points) and 28 s (1,250 k-points) on 16 vCPUs (AMD EPYC).", "r²SCAN+rVV10 single point (9 atoms, 270 k-points): 14 s on 16 vCPUs (AMD EPYC).", "Together these used 17 vCPU-minutes."]}}